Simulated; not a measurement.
{"fragment": "Ti(CH3NCH2)(N(CH3)2)Cl2", "formula": "TiC4H11N2Cl2", "face": "γ-TiAl(110)", "about": "Part of a network of reactions for the thermal atomic layer deposition of TiAl on itself. The slab was cut from the crystal at rev-vdW-DF2's lattice (a = 2.808, c = 4.064 Å), and is 8.4 Å thick, with its lowest 57% of atoms held and Al outermost. Its indices are those of the usual four-atom cell, whose a is √2 times that one. In rev-vdW-DF2 it had the lowest surface energy, by only 1 to 3%, of 8 endings of 5 low-index faces that aren't polar, each in its smallest cell, at chemical potentials midway between those of the film's equilibria with its two neighbouring solids. In rev-vdW-DF2's tests of this slab with Cl, CO and an adatom, a finer k-mesh than the energies' moved an energy of adsorption by up to 0.02 eV (1.3%), a wider cell (where the site was the same) by 0.02 eV (1.4%), and more held layers by 0.09 eV (6.0%), where the percentages are of those energies' mean size. The film is taken to be this form of the crystal, though it may grow in another, or be amorphous. The clean slab has no moment in rev-vdW-DF2, but r²SCAN+rVV10 has a magnetic state that is 5 meV an atom lower, which isn't used.", "method": "Plane-wave PAW DFT. rev-vdW-DF2 made the structures and vibrations, from starts that learned potentials proposed, and r²SCAN+rVV10, optB88-vdW and RPBE are single points on those structures. optB88-vdW is close kin to rev-vdW-DF2, so their agreement shows little, and RPBE has no dispersion, so it binds large fragments too weakly. A star marks what is adsorbed. Each fragment is alone in its cell on a clean face, where a film that grows is crowded and rough. Energies are electronic, with no zero-point energy unless they say so. The slab is Al48Ti36, with its lowest 48 atoms held, in a cell of 1.37 nm² by 27.5 Å, with a dipole correction. Its k-mesh is 2×2 shifted for structures and 3×3 for energies, which are extrapolated from a Gaussian smearing of 0.2 eV. Each energy had a search for lower electronic states. rev-vdW-DF2's also tested for a magnet, and the other methods have spin only where it found one. Free molecules and solids were relaxed in rev-vdW-DF2 too, in cells and meshes of their own, and each method has one cutoff for them and the slab. Atoms count as bonded within 1.22 times the sum of their covalent radii plus 0.1 Å, and hollows of different stacking aren't told apart. Wavenumbers are with the slab held still, so by the reduced mass the stretch of a bond to one of its atoms is too low, by up to about half where that atom is much the lighter.", "search": "The learned potential PET-MAD relaxed 112 starts, which were made by docking it at random sites. It then tried 96 changes to the lowest. Another learned potential relaxed 144 more starts. DFT relaxed 4 of the proposed structures.", "known_errors": ["Against 9 binding energies of H, O and small molecules on Ru, Rh and Ir, derived from measurements, the mean absolute error was 0.33 eV (29% of the mean size) in rev-vdW-DF2, 0.49 (43%) in r²SCAN+rVV10, 0.33 (29%) in optB88-vdW and 0.29 (25%) in RPBE. In rev-vdW-DF2, all of them were too strong. RPBE's error is mostly that of NH₃ and two alkanes, which it binds too weakly or not at all. In rev-vdW-DF2, 7 differences between them of over 0.2 eV (0.61 on average) were 25% off, and 100% had the right sign. So rev-vdW-DF2 missed our pass mark (0.2 eV and 25%, with differences under 50% off and 85% right in sign). Trends between faces are barely tested. No measured case had a halogen, a precursor or a large ligand, or was on Mo or a compound.", "In all 26 whole reactions that were checked against tabulated enthalpies (of metal halides, carbonyls and RuO₄), all four methods put the way from the gaseous precursor to the film too far uphill, by a mean 1.6 to 1.9 eV a molecule (47% to 57% of the mean size). Their spread doesn't show this error, and how it's shared among the steps is unknown.", "A random 75 early fragments were searched again, about three times as hard and from another seed. In rev-vdW-DF2 that found a state over 0.1 eV lower (3% of a mean formation energy) in 6 of them, by at most 0.8 eV. The larger ones among them had had about 50 to 65 starts on PET-MAD, where later ones have 112."], "first_starts_that_became_something_else_on_PET-MAD": {"Ti(CH3NCH2)(N(CH3)2)Cl* + Cl*": 13, "Ti(N(CH3)2)Cl2* + CH3NCH2*": 1, "TiH(N(CH3)2)(CH3NC)Cl2* + H*": 1, "Ti(N(CH3)2)(CH3NC)Cl2* + 2 H*": 1}, "formation_energy_eV": {"reaction": "Ti(solid) + 4 CH4(g) + 2 NH3(g) + 2 HCl(g) → Ti(CH3NCH2)(N(CH3)2)Cl2* + 6.5 H2(g)", "rev-vdW-DF2": -1.72, "r²SCAN+rVV10": -1.58, "optB88-vdW": -2.06, "RPBE": 1.31, "range": "3.37 eV, 202% of their mean size (0.48 eV without RPBE)", "signs": "differ, but only by RPBE's"}, "in_rev-vdW-DF2": {"bonded": "Ti to 4 Al and 1 Ti; C to 2 Al and 1 Ti; H to 1 Ti; N to 1 Al (×2); Cl to 1 Al (×2)", "bonds_to_the_slab_Å": {"Ti1–Ti(s)": [2.75], "Ti1–Al(s)": [2.88, 2.89, 2.9, 3.01], "C2–Al(s)": [2.09, 2.52], "C2–Ti(s)": [2.55], "H3–Ti(s)": [2.07], "N5–Al(s)": [1.95], "N14–Al(s)": [1.97], "Cl19–Al(s)": [2.42], "Cl20–Al(s)": [2.45]}, "own_bonds_Å": {"Ti1–N5": 2.19, "C2–N5": 1.48, "N5–C6": 1.47, "Ti1–N14": 2.28, "C10–N14": 1.48, "N14–C15": 1.48, "Ti1–Cl19": 2.42, "Ti1–Cl20": 2.41}, "bader_charge_e": -2.45, "bader_charges_e": {"Ti1": 1.29, "C2": -0.46, "N5": -1.34, "C6": 0.31, "C10": 0.3, "N14": -1.35, "C15": 0.3, "Cl19": -0.75, "Cl20": -0.74}, "work_function_eV": {"clean": 4.29, "with_it": 4.01}, "d_band_centre_of_the_bonded_atoms_when_clean_eV": 1.13, "largest_move_of_a_slab_atom_Å": 0.22, "poses_and_their_eV_above_it_on_the_structures_mesh": [["Ti to 4 Al and 1 Ti; C to 2 Al and 1 Ti; H to 1 Ti; N to 1 Al (×2); Cl to 1 Al (×2)", 0.0], ["Ti to 4 Al and 1 Ti; C to 2 Al and 1 Ti; H to 1 Ti; N to 1 Al (×2); Cl to 1 Al (×2)", 0.13], ["Ti to 4 Al and 1 Ti; C to 1 Al; N to 1 Al; Cl to 1 Al (×2)", 0.39], ["Ti to 4 Al and 1 Ti; N to 1 Al (×2); Cl to 1 Al (×2)", 0.45]], "structure_Å": "Ti1 0.00 0.00 1.54; C2 -0.94 2.94 1.22; H3 0.15 2.87 0.90; H4 -0.83 3.69 2.03; N5 -1.42 1.66 1.76; C6 -2.16 1.87 3.01; H7 -2.66 0.95 3.33; H8 -1.48 2.21 3.81; H9 -2.94 2.65 2.87; C10 0.98 -2.81 2.67; H11 1.77 -3.60 2.71; H12 0.61 -2.66 3.70; H13 0.16 -3.18 2.05; N14 1.55 -1.56 2.13; C15 2.73 -1.24 2.95; H16 2.44 -0.93 3.97; H17 3.33 -0.43 2.51; H18 3.38 -2.13 3.03; Cl19 -1.78 -1.36 2.45; Cl20 1.61 1.54 2.46; Ti(s) 0.04 -0.14 -1.21; Al(s) 1.99 -1.61 0.21; Al(s) -2.10 -1.58 0.07; Al(s) 2.14 1.27 0.08; Al(s) -2.25 1.12 0.08; Ti(s) -0.04 2.65 -1.15; Al(s) -2.20 4.07 -0.01"}, "run_times": ["a search for a fragment's poses with the learned potential PET-MAD (104 atoms): 811 s on 16 vCPUs (AMD EPYC).", "relaxations with a learned potential, and not DFT (104 atoms): 45 s on one shared H100.", "rev-vdW-DF2 relaxation of a slab, 5 runs (84 to 104 atoms): 24 to 237 s each on 16 vCPUs (AMD EPYC).", "rev-vdW-DF2 single point on a slab, with a search for lower electronic states, 3 runs (84 to 104 atoms): 22 to 325 s each on 16 vCPUs (AMD EPYC).", "r²SCAN+rVV10 single point on a slab, with a search for lower electronic states, 2 runs (84 to 104 atoms): 122 to 763 s each on 16 vCPUs (AMD EPYC, Intel Xeon).", "optB88-vdW single point on a slab, with a search for lower electronic states, 2 runs (84 to 104 atoms): 37 to 50 s each on 16 vCPUs (AMD EPYC).", "RPBE single point on a slab, with a search for lower electronic states, 2 runs (84 to 104 atoms): 27 to 41 s each on 16 vCPUs (AMD EPYC).", "rev-vdW-DF2 force constants of an adsorbate by finite differences in the DFT code, 4 runs (104 atoms): 444 to 1,301 s each on 16 vCPUs (AMD EPYC, Intel Xeon)."]}